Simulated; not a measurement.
{"material": "CuZn(110) on BeO(11−20) (wurtzite structure)", "family": "metal films on oxides and halides", "design": {"metal": "CuZn(110)", "substrate": "BeO(11-20)"}, "interface": "CuZn(110) on BeO(11−20) (wurtzite structure)", "metal_structure": "caesium chloride", "model": "A clean film on a clean face, at 0 K. It is strained to a common cell with at least six of its atoms to a layer, and never to a smaller one or a multiple of that, even where the two lattices match, so it usually meets the face at many different sites. The work of adhesion is the work to part them, or twice the metal's surface energy if that is less. The contact angle follows from it by the Young–Dupré equation.", "method": "r²SCAN+rVV10 with PAW at 450 eV, in the DFT code. The learned potential PET-MAD searched for the face's reconstruction and the film's placing, and DFT relaxed the lowest that it found, with the ceramic's lower half held and the film's outer layers rigid. There is no dipole correction. Each material's crystal and surface energy, and an insulator's band edges, were calculated once beforehand, and aren't among this design's timed runs.", "check_against_measurements": {"summary": "The work of adhesion was compared with published wetting, mostly read at second hand (Harding 1970, Ogino 1973, Li 1992, Gladkikh 2015, and others). Nearly all is of liquid drops, whose works were divided by 0.78, the median ratio of the liquids' measured tensions to the calculated surface energies. On 46 pairs, changes were 0.73 J/m² off, against 0.84 for predicting none, but changes of substrate alone were no better than predicting none, and Fe, Co and Ni on silica came out about 1 J/m² too low. So the least change is supported only for a change of metal. A single contact angle, fitted to all pairs, does better, at 0.60. Pairs that reacted in the laboratory were left out, though some are allowed here, such as Ti on MgO. The angle was not scored, and the height and the barrier are unchecked. Three pairs that were found later, on Y₂O₃ and BaTiO₃, were missed by 0.4 to 0.6 J/m², and leave those figures nearly as they are. Only 16 of the listed crystals were compared, so the rest are unchecked, as are films of Sb, Bi and compounds.", "properties": {"work of adhesion": {"bar": "missed, with an error in a change of 0.73 J/m² where at most 0.45 was allowed, and 73% of signs right where 80% were needed", "least_change_taken_as_resolved": "0.8 J/m²"}}, "failed": {"a work of adhesion's change between two substrates": "an error in a change of 0.68 J/m², against a bar of 0.45 and 0.60 for predicting no change"}}, "warnings": ["The film is perfectly ordered, and none of its elements is let gather at a face. Its contact angle is only formal."], "work_of_adhesion_J_per_m2": 0.4, "work_to_part_J_per_m2": 0.4, "work_to_part_before_sides_relax_J_per_m2": 0.48, "work_to_part_by_PET_MAD_J_per_m2": 0.23, "given_back_as_sides_relax_J_per_m2": {"film": 0.05, "ceramic": 0.03}, "contact_angle_degrees": 139, "metal_surface_energy_J_per_m2": 1.61, "ceramic_surface_energy_mean_of_both_faces_J_per_m2": 1.84, "first_layer_above_highest_ceramic_atom_angstrom": 2.82, "first_layer_to_nearest_ceramic_atom": {"Cu–Be": {"least_angstrom": 3.18, "mean_angstrom": 3.4, "film_atoms": 7, "film_atoms_near_the_least": 5, "near_means_within_angstrom": 0.35}, "Cu–O": {"least_angstrom": 3.03, "mean_angstrom": 3.32, "film_atoms": 7, "film_atoms_near_the_least": 5, "near_means_within_angstrom": 0.35}, "Zn–Be": {"least_angstrom": 2.84, "mean_angstrom": 3.15, "film_atoms": 7, "film_atoms_near_the_least": 5, "near_means_within_angstrom": 0.35}, "Zn–O": {"least_angstrom": 2.32, "mean_angstrom": 2.99, "film_atoms": 7, "film_atoms_near_the_least": 2, "near_means_within_angstrom": 0.35}}, "in_the_top_angstrom_of_a_cell_of_the_bare_face": "2 O and 2 Be", "area_angstrom2": 81.2, "film_principal_strains": [0.0396, -0.0659], "angle_as_laid_between_film_shortest_in_plane_bond_and_face_shortest_repeat_degrees": 14.9, "k_mesh": [3, 3, 1], "electron_barrier_with_HSE06_edges_eV": 5.3, "ceramic_HSE06_gap_on_its_mesh_eV": 9.63, "barrier_range_over_the_middle_atoms_eV": 0.3, "barrier_definition": "The bulk's HSE06 conduction edge, lined up on the electrostatic potential at the slab's middle atoms, less the slab's r²SCAN+rVV10 Fermi level. The range is the span of those atoms' line-ups. That span is between single sites of a thin, relaxed slab, and isn't the mean's error. In 173 test designs the innermost atoms alone moved the mean by at most about 0.25 eV.", "bulk_HSE06_and_r2SCAN_edges_seconds_on_16_CPUs": 11, "crystals": ["CuZn is indexed in Pm-3m, with a = 2.906 Å, as DFT relaxed it. It started from the Crystallography Open Database's entry 9008814, which PET-MAD relaxed first."], "structure_relaxed_by_PET_MAD": {"cell_angstrom": [[0.0, 8.725, 0.0], [-9.307, 0.0, 0.0], [0.0, 0.0, 28.148]], "elements": ["Be", "Be", "Be", "Be", "O", "O", "O", "O", "Be", "Be", "Be", "Be", "O", "O", "O", "O", "Be", "Be", "Be", "Be", "Be", "Be", "Be", "Be", "O", "O", "O", "O", "O", "O", "O", "O", "Be", "Be", "Be", "Be", "O", "O", "O", "O", "Be", "Be", "Be", "Be", "O", "O", "O", "O", "Be", "Be", "Be", "Be", "Be", "Be", "Be", "Be", "O", "O", "O", "O", "O", "O", "O", "O", "Be", "Be", "Be", "Be", "Be", "Be", "Be", "Be", "O", "O", "O", "O", "O", "O", "O", "O", "Be", "Be", "Be", "Be", "O", "O", "O", "O", "Be", "Be", "Be", "Be", "O", "O", "O", "O", "Be", "Be", "Be", "Be", "Be", "Be", "Be", "Be", "O", "O", "O", "O", "O", "O", "O", "O", "Zn", "Zn", "Zn", "Zn", "Zn", "Zn", "Zn", "Cu", "Cu", "Cu", "Cu", "Cu", "Cu", "Cu", "Zn", "Zn", "Zn", "Zn", "Zn", "Zn", "Zn", "Cu", "Cu", "Cu", "Cu", "Cu", "Cu", "Cu", "Zn", "Zn", "Zn", "Zn", "Zn", "Zn", "Zn", "Cu", "Cu", "Cu", "Cu", "Cu", "Cu", "Cu", "Zn", "Zn", "Zn", "Zn", "Zn", "Zn", "Zn", "Cu", "Cu", "Cu", "Cu", "Cu", "Cu", "Cu"], "positions_angstrom": [[-1.718, 2.07, 5.68], [-6.371, 2.07, 5.68], [-1.718, 6.433, 5.68], [-6.371, 6.433, 5.68], [-1.571, 0.567, 5.5], [-6.225, 0.567, 5.5], [-1.571, 4.93, 5.5], [-6.225, 4.93, 5.5], [-2.934, 4.251, 5.682], [-7.588, 4.251, 5.682], [-2.934, 8.614, 5.682], [-7.588, 8.614, 5.682], [-3.082, 2.748, 5.502], [-7.736, 2.748, 5.502], [-3.082, 7.111, 5.502], [-7.736, 7.111, 5.502], [-0.76, 4.362, 6.768], [-5.413, 4.362, 6.768], [-0.76, -0.0, 6.768], [-5.413, -0.0, 6.768], [-3.893, 2.181, 6.768], [-8.547, 2.181, 6.768], [-3.893, 6.543, 6.768], [-8.547, 6.543, 6.768], [-0.779, 2.714, 6.8], [-5.433, 2.714, 6.8], [-0.779, 7.076, 6.8], [-5.433, 7.076, 6.8], [-3.874, 0.533, 6.801], [-8.527, 0.533, 6.801], [-3.874, 4.895, 6.801], [-8.527, 4.895, 6.801], [-1.554, 2.173, 8.177], [-6.208, 2.173, 8.177], [-1.554, 6.536, 8.177], [-6.208, 6.536, 8.177], [-1.545, 0.528, 8.163], [-6.198, 0.528, 8.163], [-1.545, 4.89, 8.163], [-6.198, 4.89, 8.163], [-3.098, 4.354, 8.178], [-7.752, 4.354, 8.178], [-3.098, 8.717, 8.178], [-7.752, 8.717, 8.178], [-3.108, 2.708, 8.164], [-7.762, 2.708, 8.164], [-3.108, 7.071, 8.164], [-7.762, 7.071, 8.164], [-0.776, 4.357, 9.509], [-5.429, 4.357, 9.509], [-0.776, 8.72, 9.509], [-5.429, 8.72, 9.509], [-3.878, 2.176, 9.509], [-8.531, 2.176, 9.509], [-3.878, 6.538, 9.509], [-8.531, 6.538, 9.509], [-0.776, 2.71, 9.509], [-5.429, 2.71, 9.509], [-0.776, 7.072, 9.509], [-5.429, 7.072, 9.509], [-3.878, 0.528, 9.509], [-8.531, 0.528, 9.509], [-3.878, 4.891, 9.509], [-8.531, 4.891, 9.509], [-3.1, 4.348, 10.831], [-7.749, 4.352, 10.822], [-3.103, 8.716, 10.833], [-7.749, 8.721, 10.821], [-1.558, 2.171, 10.822], [-6.205, 2.173, 10.831], [-1.559, 6.531, 10.817], [-6.207, 6.537, 10.825], [-3.112, 2.708, 10.873], [-7.753, 2.714, 10.86], [-3.112, 7.069, 10.885], [-7.753, 7.076, 10.858], [-1.555, 0.528, 10.858], [-6.195, 0.531, 10.871], [-1.552, 4.891, 10.86], [-6.194, 4.894, 10.887], [-3.887, 2.175, 12.254], [-8.544, 2.185, 12.224], [-3.896, 6.53, 12.245], [-8.55, 6.549, 12.215], [-3.877, 0.524, 12.246], [-8.537, 0.545, 12.2], [-3.877, 4.895, 12.253], [-8.528, 4.906, 12.208], [-0.76, 4.354, 12.22], [-5.404, 4.357, 12.25], [-0.763, 8.726, 12.217], [-5.42, 8.73, 12.248], [-0.772, 2.716, 12.208], [-5.428, 2.722, 12.247], [-0.779, 7.081, 12.199], [-5.426, 7.08, 12.237], [-2.926, 4.24, 13.365], [-7.623, 4.264, 13.323], [-2.933, 8.628, 13.364], [-7.621, 8.631, 13.311], [-1.691, 2.06, 13.318], [-6.375, 2.08, 13.358], [-1.67, 6.424, 13.309], [-6.388, 6.488, 13.334], [-3.055, 2.733, 13.529], [-7.741, 2.766, 13.509], [-3.057, 7.09, 13.573], [-7.762, 7.126, 13.496], [-1.562, 0.555, 13.501], [-6.253, 0.569, 13.524], [-1.558, 4.926, 13.502], [-6.246, 4.963, 13.57], [-8.607, 12.676, 16.396], [-7.124, 9.015, 16.328], [-5.87, 13.806, 15.692], [-11.26, 11.387, 16.346], [-9.814, 7.583, 16.356], [-13.854, 10.128, 16.285], [-12.556, 15.277, 15.71], [-7.671, 15.174, 16.592], [-6.474, 11.511, 16.572], [-5.257, 7.507, 16.558], [-10.737, 13.883, 16.536], [-9.244, 10.116, 16.61], [-13.202, 12.802, 16.546], [-11.832, 8.893, 16.57], [-9.209, 14.516, 18.508], [-7.853, 10.839, 18.55], [-6.51, 15.812, 18.639], [-11.886, 13.238, 18.61], [-10.544, 9.476, 18.603], [-5.177, 12.058, 18.587], [-13.212, 8.276, 18.55], [-7.134, 13.351, 18.402], [-5.859, 9.585, 18.496], [-13.848, 14.532, 18.41], [-9.896, 11.999, 18.495], [-8.505, 8.307, 18.449], [-12.535, 10.743, 18.476], [-11.271, 15.693, 18.393], [-8.534, 12.658, 20.593], [-7.205, 8.918, 20.593], [-5.875, 13.904, 20.593], [-11.194, 11.411, 20.593], [-9.864, 7.672, 20.593], [-13.853, 10.165, 20.593], [-12.523, 15.15, 20.593], [-7.87, 15.15, 20.593], [-6.54, 11.411, 20.593], [-5.21, 7.672, 20.593], [-10.529, 13.904, 20.593], [-9.199, 10.165, 20.593], [-13.188, 12.658, 20.593], [-11.858, 8.918, 20.593], [-9.199, 14.527, 22.648], [-7.87, 10.788, 22.648], [-6.54, 15.774, 22.648], [-11.858, 13.281, 22.648], [-10.529, 9.542, 22.648], [-5.211, 12.034, 22.648], [-13.188, 8.295, 22.648], [-7.205, 13.281, 22.648], [-5.875, 9.542, 22.648], [-13.853, 14.527, 22.648], [-9.864, 12.034, 22.648], [-8.534, 8.295, 22.648], [-12.523, 10.788, 22.648], [-11.194, 15.774, 22.648]]}, "structure_relaxed_by_DFT": {"cell_angstrom": [[0.0, 8.725, 0.0], [-9.307, 0.0, 0.0], [0.0, 0.0, 28.148]], "elements": ["Be", "Be", "Be", "Be", "O", "O", "O", "O", "Be", "Be", "Be", "Be", "O", "O", "O", "O", "Be", "Be", "Be", "Be", "Be", "Be", "Be", "Be", "O", "O", "O", "O", "O", "O", "O", "O", "Be", "Be", "Be", "Be", "O", "O", "O", "O", "Be", "Be", "Be", "Be", "O", "O", "O", "O", "Be", "Be", "Be", "Be", "Be", "Be", "Be", "Be", "O", "O", "O", "O", "O", "O", "O", "O", "Be", "Be", "Be", "Be", "Be", "Be", "Be", "Be", "O", "O", "O", "O", "O", "O", "O", "O", "Be", "Be", "Be", "Be", "O", "O", "O", "O", "Be", "Be", "Be", "Be", "O", "O", "O", "O", "Be", "Be", "Be", "Be", "Be", "Be", "Be", "Be", "O", "O", "O", "O", "O", "O", "O", "O", "Zn", "Zn", "Zn", "Zn", "Zn", "Zn", "Zn", "Cu", "Cu", "Cu", "Cu", "Cu", "Cu", "Cu", "Zn", "Zn", "Zn", "Zn", "Zn", "Zn", "Zn", "Cu", "Cu", "Cu", "Cu", "Cu", "Cu", "Cu", "Zn", "Zn", "Zn", "Zn", "Zn", "Zn", "Zn", "Cu", "Cu", "Cu", "Cu", "Cu", "Cu", "Cu", "Zn", "Zn", "Zn", "Zn", "Zn", "Zn", "Zn", "Cu", "Cu", "Cu", "Cu", "Cu", "Cu", "Cu"], "positions_angstrom": [[-1.718, 2.07, 5.68], [-6.371, 2.07, 5.68], [-1.718, 6.433, 5.68], [-6.371, 6.433, 5.68], [-1.571, 0.567, 5.5], [-6.225, 0.567, 5.5], [-1.571, 4.93, 5.5], [-6.225, 4.93, 5.5], [-2.934, 4.251, 5.682], [-7.588, 4.251, 5.682], [-2.934, 8.614, 5.682], [-7.588, 8.614, 5.682], [-3.082, 2.748, 5.502], [-7.736, 2.748, 5.502], [-3.082, 7.111, 5.502], [-7.736, 7.111, 5.502], [-0.76, 4.362, 6.768], [-5.413, 4.362, 6.768], [-0.76, 0.0, 6.768], [-5.413, 0.0, 6.768], [-3.893, 2.181, 6.768], [-8.547, 2.181, 6.768], [-3.893, 6.543, 6.768], [-8.547, 6.543, 6.768], [-0.779, 2.714, 6.8], [-5.433, 2.714, 6.8], [-0.779, 7.076, 6.8], [-5.433, 7.076, 6.8], [-3.874, 0.533, 6.801], [-8.527, 0.533, 6.801], [-3.874, 4.895, 6.801], [-8.527, 4.895, 6.801], [-1.554, 2.173, 8.177], [-6.208, 2.173, 8.177], [-1.554, 6.536, 8.177], [-6.208, 6.536, 8.177], [-1.545, 0.528, 8.163], [-6.198, 0.528, 8.163], [-1.545, 4.89, 8.163], [-6.198, 4.89, 8.163], [-3.098, 4.354, 8.178], [-7.752, 4.354, 8.178], [-3.098, 8.717, 8.178], [-7.752, 8.717, 8.178], [-3.108, 2.708, 8.164], [-7.762, 2.708, 8.164], [-3.108, 7.071, 8.164], [-7.762, 7.071, 8.164], [-0.776, 4.357, 9.509], [-5.429, 4.357, 9.509], [-0.776, 8.72, 9.509], [-5.429, 8.72, 9.509], [-3.878, 2.176, 9.509], [-8.531, 2.176, 9.509], [-3.878, 6.538, 9.509], [-8.531, 6.538, 9.509], [-0.776, 2.71, 9.509], [-5.429, 2.71, 9.509], [-0.776, 7.072, 9.509], [-5.429, 7.072, 9.509], [-3.878, 0.528, 9.509], [-8.531, 0.528, 9.509], [-3.878, 4.891, 9.509], [-8.531, 4.891, 9.509], [-3.101, 4.351, 10.849], [-7.75, 4.354, 10.84], [-3.103, 8.717, 10.85], [-7.752, 8.721, 10.838], [-1.556, 2.172, 10.839], [-6.204, 2.177, 10.849], [-1.557, 6.533, 10.838], [-6.205, 6.539, 10.846], [-3.112, 2.704, 10.855], [-7.755, 2.709, 10.847], [-3.112, 7.066, 10.866], [-7.758, 7.071, 10.845], [-1.552, 0.524, 10.844], [-6.196, 0.527, 10.853], [-1.549, 4.886, 10.848], [-6.194, 4.889, 10.869], [-3.885, 2.173, 12.258], [-8.541, 2.182, 12.236], [-3.89, 6.532, 12.259], [-8.548, 6.544, 12.229], [-3.878, 0.518, 12.236], [-8.539, 0.535, 12.201], [-3.876, 4.888, 12.239], [-8.526, 4.897, 12.208], [-0.76, 4.353, 12.236], [-5.408, 4.359, 12.262], [-0.768, 8.72, 12.231], [-5.422, 8.726, 12.252], [-0.771, 2.707, 12.206], [-5.426, 2.716, 12.236], [-0.781, 7.071, 12.205], [-5.427, 7.074, 12.228], [-2.942, 4.248, 13.391], [-7.626, 4.269, 13.36], [-2.957, 8.618, 13.397], [-7.633, 8.627, 13.345], [-1.682, 2.059, 13.348], [-6.358, 2.083, 13.384], [-1.672, 6.428, 13.355], [-6.365, 6.483, 13.372], [-3.054, 2.732, 13.502], [-7.732, 2.762, 13.49], [-3.068, 7.081, 13.55], [-7.752, 7.116, 13.482], [-1.573, 0.547, 13.487], [-6.254, 0.565, 13.498], [-1.561, 4.92, 13.489], [-6.236, 4.953, 13.549], [-8.58, 12.678, 16.387], [-7.167, 9.03, 16.352], [-5.86, 13.875, 15.83], [-11.251, 11.386, 16.368], [-9.846, 7.63, 16.347], [-13.868, 10.151, 16.258], [-12.597, 15.188, 15.908], [-7.727, 15.228, 16.539], [-6.476, 11.518, 16.548], [-5.263, 7.626, 16.527], [-10.664, 13.875, 16.506], [-9.25, 10.138, 16.538], [-13.222, 12.712, 16.516], [-11.889, 8.877, 16.54], [-9.209, 14.528, 18.473], [-7.867, 10.852, 18.496], [-6.518, 15.836, 18.583], [-11.906, 13.247, 18.545], [-10.555, 9.494, 18.532], [-5.194, 12.074, 18.552], [-13.221, 8.282, 18.524], [-7.116, 13.392, 18.33], [-5.864, 9.597, 18.458], [-13.868, 14.544, 18.291], [-9.903, 12.019, 18.466], [-8.525, 8.316, 18.436], [-12.561, 10.749, 18.445], [-11.285, 15.694, 18.337], [-8.54, 12.655, 20.533], [-7.211, 8.916, 20.533], [-5.881, 13.901, 20.533], [-11.199, 11.409, 20.533], [-9.87, 7.669, 20.533], [-13.858, 10.162, 20.533], [-12.529, 15.148, 20.533], [-7.875, 15.148, 20.533], [-6.546, 11.409, 20.533], [-5.216, 7.669, 20.533], [-10.534, 13.901, 20.533], [-9.205, 10.162, 20.533], [-13.194, 12.655, 20.533], [-11.864, 8.916, 20.533], [-9.205, 14.525, 22.588], [-7.875, 10.785, 22.588], [-6.546, 15.771, 22.588], [-11.864, 13.278, 22.588], [-10.534, 9.539, 22.588], [-5.216, 12.032, 22.588], [-13.194, 8.293, 22.588], [-7.211, 13.278, 22.588], [-5.881, 9.539, 22.588], [-13.858, 14.525, 22.588], [-9.87, 12.032, 22.588], [-8.54, 8.293, 22.588], [-12.529, 10.785, 22.588], [-11.199, 15.771, 22.588]]}, "run_times": ["search of a film's placings with PET-MAD (168 atoms): 297 s on 16 vCPUs (AMD EPYC).", "r²SCAN+rVV10 relaxation of a slab, 5 runs (56 to 168 atoms): 53 to 557 s each on 16 vCPUs (AMD EPYC, Intel Xeon).", "r²SCAN+rVV10 levels of a slab (168 atoms): 87 s on 16 vCPUs (AMD EPYC)."]}